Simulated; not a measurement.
{"formula": "C10H5F4MnO2", "space_group": "P-1", "property": "band gap under pressure", "method": {"name": "r²SCAN+rVV10, from cells of slightly less and more volume with the shape and atoms relaxed, at 0 K", "program": "dft", "known_error": "In our tests of r²SCAN on nine mostly stiff crystals without moments, the gap's dE/d ln V was on average 1.0 eV from the measured one and its dE/dP 7 meV per GPa, though a soft crystal's error per GPa can be many times that."}, "notes": ["Its molecules, chains or layers are only weakly bound to one another, so the modulus, and any slope per GPa, is rough.", "The remaining notes are on the crystal's structure and ground state.", "In a crystal of molecules, the gap in r²SCAN+rVV10 was typically 35 to 45% narrower than by G₀W₀ in our tests."], "caution": "Some of these results are doubtful; see the notes after them.", "values": {"gap_slope_with_pressure_meV_per_GPa": 0.7, "gap_slope_with_log_volume_eV": -0.01, "least_direct_gap_slope_with_log_volume_eV": -0.04, "hydrostatic_bulk_modulus_GPa": 12.5}, "structure": {"cell": {"a": 6.407, "b": 6.671, "c": 11.462, "alpha": 82.24, "beta": 90.74, "gamma": 73.88}, "sites": [["Mn", "2i", 0.0359, 0.2392, 0.2237], ["H", "2i", 0.3038, 0.4787, 0.1004], ["H", "2i", 0.2999, 0.45, 0.3361], ["H", "2i", 0.3267, 0.098, 0.042], ["H", "2i", 0.3277, 0.0487, 0.4247], ["H", "2i", 0.3423, 0.8303, 0.2409], ["C", "2i", 0.0958, 0.9238, 0.6888], ["C", "2i", 0.1154, 0.7904, 0.8998], ["C", "2i", 0.1555, 0.552, 0.6883], ["C", "2i", 0.1602, 0.4574, 0.8043], ["C", "2i", 0.235, 0.5229, 0.5855], ["C", "2i", 0.3143, 0.3379, 0.1612], ["C", "2i", 0.3144, 0.3219, 0.2858], ["C", "2i", 0.3272, 0.136, 0.1304], ["C", "2i", 0.3266, 0.1104, 0.3326], ["C", "2i", 0.3346, -0.0051, 0.2358], ["O", "2i", 0.181, 0.0266, 0.6296], ["O", "2i", 0.2143, 0.8109, 0.9798], ["F", "2i", 0.0646, 0.2994, 0.8314], ["F", "2i", 0.1863, 0.6649, 0.4888], ["F", "2i", 0.3761, 0.3495, 0.5593], ["F", "2i", 0.3478, 0.3985, 0.8744]], "relaxed_in": "r²SCAN+rVV10", "starting_structure": "a measured one from the Crystallography Open Database"}, "ground_state": {"method": "r²SCAN+rVV10", "program": "dft", "energy_above_hull_meV_per_atom": 502, "band_gap_eV": 3.37, "magnetic_order": "none"}, "notes_on_the_results": {"notes": ["With 2% less and more volume (steps of 0.02 in ln V), and the shape and atoms relaxed, the pressure changes by +0.28 and −0.23 GPa, which is a bulk modulus of 12.5 GPa. Each 1% of volume changes a by 0.34%, b by 0.50% and c by 0.20%, and the angles too.", "The r²SCAN+rVV10 gap changes by 0 meV when squeezed and by 0 meV when stretched, so dE/d ln V is −0.01 eV and dE/dP is 0.7 meV per GPa.", "The least direct gap changes by +1 meV when squeezed and by −1 meV when stretched, so its dE/d ln V is −0.04 eV and its dE/dP is 3.1 meV per GPa.", "A slope of under 1 eV in the volume is within the method's error, so even its sign is unsure.", "The remaining notes are on the crystal's structure and ground state.", "The crystal's relaxation moved far from the starting structure.", "Its volume ends 12% smaller and its cell's b ends 7% shorter than in the measured structure from which it began. The calculation leaves out thermal and zero-point expansion."]}, "run_times": {"this_property": ["r²SCAN+rVV10 relaxation in a fixed cell, 11 runs (44 atoms, 100 k-points): from 48 s (1 step) to 3.9 min (10 steps) on 16 vCPUs (Intel Xeon), summing to 23 min.", "r²SCAN+rVV10 single point with band energies, 3 runs (44 atoms, 24 k-points): from 17 s to 28 s (both of those: bands at 54 k-points) on 16 vCPUs (Intel Xeon), summing to 65 s.", "Together these used 6.3 vCPU-hours."]}}